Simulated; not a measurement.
{"formula": "K2GeS6O21", "space_group": "P-3", "property": "refractive index and optical absorption", "method": {"name": "r²SCAN by independent particles, moved to HSE06's gap, without excitons, local fields, phonons or spin–orbit coupling", "program": "dft", "known_error": "In our tests on 54 crystals with direct gaps over 1.2 eV, it missed the refractive index measured below the gap by 3% on average, while Abbe numbers were about a quarter too high, and absorption near the edge was often only half the measured."}, "notes": ["The onsets share the error of HSE06's gap. In our tests on 19 crystals other than halides to which it gave over 6 eV, HSE06 missed the measured gap, mostly an edge of absorption, by 0.65 eV on average, and was usually too narrow.", "The remaining notes are on the crystal's structure and ground state.", "The gap in r²SCAN is typically 20 to 30% too narrow, by our tests."], "values": {"refractive_index_at_long_wavelengths": 1.56, "electronic_permittivity": 2.44, "refractive_index_at_589_nm": 1.57, "refractive_index_at_589_nm_by_polarisation": {"across c": 1.57, "along c": 1.58}, "birefringence_at_long_wavelengths": 0.014, "birefringence_at_589_nm": 0.014, "abbe_number": 72, "onset_of_direct_absorption_at_1_per_μm_eV": 6.35, "onset_above_band_gap_eV": 0.12, "onset_of_direct_absorption_at_10_per_μm_eV": 7.05, "direct_absorption_at_589_nm_per_μm": 0, "efficiency_of_an_ideal_solar_cell_0.5_μm_thick_by_direct_absorption_percent": 0.0}, "structure": {"cell": {"a": 9.631, "c": 10.857}, "sites": [["K", "2d", "1/3", "2/3", 0.0552], ["K", "2d", "1/3", "2/3", 0.6276], ["Ge", "2c", 0, 0, 0.2555], ["S", "6g", 0.0726, 0.3371, 0.8403], ["S", "6g", 0.1645, 0.815, 0.3463], ["O", "6g", 0.0056, 0.336, 0.7008], ["O", "6g", 0.0266, 0.6437, 0.0725], ["O", "6g", 0.0531, 0.1723, 0.8518], ["O", "6g", 0.0532, 0.1757, 0.3595], ["O", "6g", 0.1499, 0.4315, 0.253], ["O", "6g", 0.1845, 0.7656, 0.4652], ["O", "6g", 0.2228, 0.7634, 0.83]], "relaxed_in": "r²SCAN", "starting_structure": "a calculated one from the Materials Project"}, "ground_state": {"method": "r²SCAN", "program": "dft", "energy_above_hull_meV_per_atom": 0, "magnetic_order": "none"}, "notes_on_the_results": {"notes": ["Every transition is moved up by 1.26 eV, which makes the least direct gap 6.30 eV, as in HSE06. The band gap in HSE06 is 6.22 eV, and without phonons nothing is absorbed between the two.", "The transition across r²SCAN's least direct gap, at Γ, is weak: its Kane energy 2|p|²/m is 0.05 eV, as a mean over polarisations (0.00 across c and 0.14 along c). The first transition at that point whose mean Kane energy is 1 eV or more lies 1.79 eV higher.", "The polarisations' onsets lie close together: their spread, from where one reaches 1 per μm to where all do, is 0.06 eV.", "Up to 13 eV, the mean ε₂, smoothed by 0.1 eV, has 8 peaks, of which the lowest in energy and the most prominent are 0.23 at 6.5 eV, 0.79 at 8.6 eV, 3.1 at 10.3 eV and 3.5 at 11.5 eV."]}, "run_times": {"this_property": ["HSE06 single point with band energies (60 atoms, 9 k-points, bands at 4 k-points): 48 s on 32 vCPUs (AMD EPYC).", "r²SCAN single point with independent-particle optics (60 atoms, 18 k-points, 377 bands, k·p interpolation between the k-points): 2.0 min on 16 vCPUs (Intel Xeon).", "r²SCAN single point with independent-particle optics (60 atoms, 18 k-points, 1 k-point for the optics, 114 empty bands): 27 s on 16 vCPUs (AMD EPYC).", "Together these used 65 vCPU-minutes."]}}